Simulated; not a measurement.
{"formula": "Na2Si2O5", "space_group": "P2_1/c", "property": "Bader charges", "method": {"name": "r²SCAN, with Bader's analysis of the density", "program": "our DFT code", "known_error": "In our tests on over 100 crystals, our DFT code's and VASP's mean charges of an element differed by 0.01 e in the median, and by about 0.3 e at most, in perchlorates, where our DFT code's match a calculation with all the electrons."}, "notes": ["A Bader charge is not an oxidation state: in a salt it's usually smaller, and in an alloy it also counts how the atoms share the space.", "Our own script averages the atoms' charges, and gives any maximum of the density on a bond between two like atoms of a non-metal or metalloid to those atoms.", "The remaining notes are on the crystal's structure and ground state.", "A real form can lie above another if it is made at high pressure or temperature. DFT can also misrank two forms, as r²SCAN puts rutile above anatase, and hcp Co above bcc.", "The gap in r²SCAN is typically 20 to 30% too narrow, by our tests."], "caution": "The crystal's structure or ground state is in some doubt; see the notes after the results.", "structure": {"cell": {"a": 4.825, "b": 11.996, "c": 9.633, "beta": 119.45}, "sites": [["Na", "4e", 0.1114, 0.0039, 0.37], ["Na", "4e", 0.3884, 0.5366, 0.6198], ["Si", "4e", 0.1395, 0.1965, 0.9488], ["Si", "4e", 0.4834, 0.679, 0.1764], ["O", "4e", 0.1364, 0.0739, 0.886], ["O", "4e", 0.2127, 0.727, 0.5734], ["O", "4e", 0.2211, 0.2035, 0.3586], ["O", "4e", 0.3748, 0.5531, 0.1345], ["O", "4e", 0.3945, 0.2088, 0.1377]], "relaxed_in": "r²SCAN", "starting_structure": "a measured one from the Crystallography Open Database"}, "values": {"mean_charges_e": {"Na": 0.89, "Si": 3.33, "O": -1.69}, "mean_basin_volumes_Å3": {"Na": 9.0, "Si": 2.8, "O": 19.2}}, "ground_state": {"method": "r²SCAN", "program": "our DFT code", "energy_above_hull_meV_per_atom": 6, "magnetic_order": "none"}, "notes_on_the_results": {"notes": ["The remaining notes are on the crystal's structure and ground state.", "The crystal lies 6 meV per atom above another structure of this formula, a measured one (COD 9011085) in space group P2_1/c too but with its atoms arranged differently."]}, "run_times": {"this_property": ["Our DFT code, r²SCAN single point with Bader charges (36 atoms, 96 k-points): 20 s on 16 vCPUs (AMD EPYC)."]}}